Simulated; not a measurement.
{"property": "capture of carriers at a defect's level", "host": "diamond", "formula": "C", "space_group": "Fd-3m", "defect": "B on a site of C next to an interstitial H", "symbol": "B_C–H_i", "level": "(-1/-2)", "series": ["Capture at the levels of B_C–H_i in diamond", "Capture at the (-1/-2) level of B_C in diamond, alone and with a neighbouring defect", "Capture at the (-1/-2) level of H_i in diamond, alone and with a neighbouring defect"], "method": "Every value is calculated by DFT, and not measured, in our plane-wave PAW DFT code. Each is under its method's name: the screened hybrid HSE06; DD-r²SCAN, which is r²SCAN with a share of 1/ε∞ = 0.173 of unscreened exact exchange; the middle-range hybrid HISS; or plain r²SCAN, whose gap is too narrow. The cell has 216 sites, on r²SCAN's lattice, with a shifted 2×2×2 k-mesh and smooth cutoffs centred on 480 eV (HSE06 and HISS) and 510 eV (DD-r²SCAN and r²SCAN). Each charge's start came from a search of many sites, shapes and spins in r²SCAN and HSE06, on an earlier build. HSE06 relaxed those starts. To find two states that a downhill path joins, one charge's structure is then given the other charge and relaxed. Each method relaxed both states at those spins, and followed each along the line through the minima, with closed shells kept unpolarised. Lower electronic states were searched for at both minima's structures, and not at the other points. The points take a looser SCF tolerance than the default, which moved a test's energy by under 0.2 meV. Where the carrier leaves its orbital on the defect, the difference of the two curves is extended as a straight line. Levels have Kumagai and Oba's correction (Phys. Rev. B 89, 195205), and count from that method's own band edges. Cross-sections follow Alkauskas, Yan and Van de Walle (Phys. Rev. B 90, 075202), on each method's anharmonic curves. All take HSE06's electron–phonon coupling with the bands within 26 meV of the edge, uncorrected for the cell's charge, and a point charge's Sommerfeld factor at HSE06's harmonic mean mass. That analysis is by our own code. There is no spin–orbit coupling, dispersion term, vibrational entropy or narrowing of the gap by vibrations.", "lab_check": {"result": "This kind missed most of the marks that were set before it was compared with measurements. Only its levels passed. The figures are HSE06's, mostly for Si, Ge and GaN, and no gate oxide or silicon nitride was checked.", "levels": "Passed in HSE06 and DD-r²SCAN, and missed in the other two. 55 of 57 were found, and missed by 0.13 eV on average (10% of the gap), and by up to 0.67. DD-r²SCAN's missed by 0.13, HISS's by 0.18 and r²SCAN's by 0.28. Differences within a host missed by 0.14 eV, which is 90% of their mean size, though those over 0.2 eV had the right sign in 93% of pairs. The only three in oxides (Ga₂O₃ and ZnO) were all about 0.4 eV too shallow (34 to 71% of their depth). HSE06's gaps of GaN and AlN are 8% too narrow, and the other hybrids' 5 to 16% too wide. Oxides' gaps may be further off.", "relaxation_energies": "Missed. 20 were too large by 0.17 eV on average (53% of the measured mean), as an offset and not a factor, and the other hybrids' were larger still. In GaN about 0.07 eV of that comes from how the measured ones are defined. Changes within a host were good to 28%, and those over 0.1 eV had the right sign in 96% of pairs. Ten phonon energies were 37% too low, largely as they leave out the ions beyond the cell.", "light": "Missed. All 16 energies were too low, by 0.45 eV on average (17%; DD-r²SCAN's missed by 12% and HISS's by 11%) and by up to 1.3 in ZnO, though changes over 0.2 eV within a host all had the right sign. Ten widths in GaN were within 11% on average, but their order was unreliable.", "cross_sections": "Missed badly. 30 of 44 got a value. The 16 that release under three times their relaxation energy were off by a median factor of 10, and by up to 10⁵. The other 14 were off by a median factor of about 6,000, and by up to 10¹⁰ or more, nearly all too low, as were all 7 at attractive centres.", "barriers": "Missed. The cross-sections' own had a value for only 11, which missed by 0.02 eV on average, or as much as their size. Of the 16 classical barriers on the curves, 8 were under 0.1 eV, and the rest were 0.12 to 2.3 eV. So a high barrier or a small cross-section here doesn't show that the real capture is slow."}, "known_error": "A random sample, of 69 levels of 25 defects, was repeated in HSE06 in a cell about twice as large, at one k-point. In gaps over 2 eV the levels moved by 0.3% of the gap on average, the relaxation energies by 1.5% of their mean and the barriers by 5% of theirs. In narrower gaps those were 1.3%, 7% and 27%, the last mostly in a few cases. Cross-sections typically moved under twofold, but at worst by over 10⁵ (in Ge). By the later, fuller set of those repeats, about one in nine distances between the minima, and one in seven Huang–Rhys factors, moved by 10% or more. Searching 26 crossings in all coordinates changed their barriers by about 20% of their mean, and lowered 5 by over 0.1 eV. In a small cell, VASP's HSE06 repeated 172 sums of the two relaxation energies to 0.3% of their mean in the wider gaps, and to 0.5% in the narrower. In one more it ended in another electronic state, and was 55% higher. A barrier that rests on an extended curve is rough. Searching 61 defects again, with three times the random moves, found a lower state at 7 of their 183 stable charges (4%).", "definitions": "Q is the mass-weighted distance along the straight line from the higher charge's minimum (x = 0) to the lower's (x = 1). A charge's relaxation energy is its energy at the other's structure above its own minimum. Its phonon energy is from the cell's curvature along Q about that minimum, and its Huang–Rhys factor counts the phonons in its relaxation. A barrier on the curves is the least classical energy at which the two states meet, with the carrier at its band's edge. Tunnelling or a crossing off the line can make a real activation energy far lower, and a repulsive centre's field adds to it. Marcus's is (released − λ)²/4λ, for the mean relaxation energy λ, where the two are within twofold. A capture is inverted if it releases more than the final charge's relaxation energy. Light's energies are vertical ones, between the level and that band's edge. They're given where they lie in the gap and both charges keep the carrier on the defect, and don't show that it glows. A width is at half height, for a Gaussian. It takes one vibration along the line for all those in the cell, and so is narrower than they would give wherever soft and stiff ones both take part. A cross-section is for direct capture by many phonons alone, into one final structure, and is the coefficient over √(3kT/m), with the density-of-states mass. It leaves out capture through excited or hydrogen-like states, other vibrations, Auger capture and light, so a real one can be far larger. The carrier is taken to be in its band, though many oxides trap holes by themselves. A host's atom between the sites, with an empty site beside it, has sometimes just swung aside by about 1 Å, with its bonds whole. A small v is a vacancy.", "notes_with_values_in_HSE06_unless_they_name_another_method": ["Some of these results are doubtful; see the notes after them."], "band_gap_eV": {"HSE06": 5.3, "DD-r²SCAN": 5.59, "HISS": 6.02, "r²SCAN": 4.36}, "level_above_valence_band_eV": {"HSE06": 5.02, "DD-r²SCAN": 5.21, "HISS": 5.58, "r²SCAN": 4.42}, "distance_between_the_minima_u½Å": {"HSE06": 0.32, "DD-r²SCAN": 0.32, "HISS": 0.35, "r²SCAN": 0.29}, "longest_move_of_an_atom_Å": {"HSE06": 0.07, "DD-r²SCAN": 0.07, "HISS": 0.08, "r²SCAN": 0.07}, "states": [{"charge": -1, "net_spin_μB": 1, "structure_in_HSE06": "One H lies between the sites, with 2 C at 1.12 to 1.14 Å. One B lies on a 4-fold site of C, with 4 C at 1.54 to 1.59 Å and 1 H at 1.95 Å. Those two atoms are 1.95 Å apart. Of the host's other atoms, these have drawn apart: C–C from 1.54 to 2.26 Å.", "relaxation_energy_eV": {"HSE06": 0.15, "DD-r²SCAN": 0.15, "HISS": 0.18, "r²SCAN": 0.13}, "phonon_energy_meV": {"HSE06": 119, "DD-r²SCAN": 120, "HISS": 123, "r²SCAN": 118}, "Huang_Rhys_factor": {"HSE06": 1.3, "DD-r²SCAN": 1.3, "HISS": 1.5, "r²SCAN": 1.1}}, {"charge": -2, "net_spin_μB": 0, "structure_in_HSE06": "One H lies between the sites, with 2 C at 1.11 to 1.22 Å. One B lies on a 4-fold site of C, with 4 C at 1.53 to 1.59 Å and 1 H at 1.97 Å. Those two atoms are 1.97 Å apart. Of the host's other atoms, these have drawn apart: C–C from 1.54 to 2.33 Å.", "relaxation_energy_eV": {"HSE06": 0.17, "DD-r²SCAN": 0.17, "HISS": 0.2, "r²SCAN": 0.14}, "phonon_energy_meV": {"HSE06": 112, "DD-r²SCAN": 114, "HISS": 113, "r²SCAN": 114}, "Huang_Rhys_factor": {"HSE06": 1.5, "DD-r²SCAN": 1.5, "HISS": 1.8, "r²SCAN": 1.2}}], "electron_capture": {"reaction": "B_C–H_i(-1) + e⁻ → B_C–H_i(-2)", "centre": "repulsive", "energy_released_eV": {"HSE06": 0.28, "DD-r²SCAN": 0.38, "HISS": 0.44, "r²SCAN": -0.06}, "barrier_on_the_curves_eV": {"HSE06": 0.02, "DD-r²SCAN": 0.06, "HISS": 0.08, "r²SCAN": 0.07}, "Marcus's_barrier_eV": {"HSE06": 0.02, "DD-r²SCAN": 0.07, "HISS": 0.09, "r²SCAN": 0.07}, "emitted_light_eV": {"HSE06": 0.11, "DD-r²SCAN": 0.21, "HISS": 0.24}, "absorbed_light_that_frees_the_carrier_eV": {"HSE06": 0.43, "DD-r²SCAN": 0.53, "HISS": 0.62, "r²SCAN": 0.07}, "direct_multiphonon_cross_section_at_300_K_cm²": {"HSE06": 2.7e-19, "DD-r²SCAN": 2.1e-19, "HISS": 1.9e-19}, "its_range_among_the_hybrids_in_decades": 0.2, "in_HSE06": {"coupling_eV_per_u½Å": 0.048, "coupling_taken_at": "B_C–H_i(-2)", "Sommerfeld_factor_at_300_K": 0.00065, "coefficient_at_300_K_cm³_per_s": 4.5e-12, "cross_section_cm²": {"150 K": 2.9e-20, "450 K": 7.3e-19}, "its_activation_energy_near_300_K_eV": 0.07}}, "hole_capture": {"reaction": "B_C–H_i(-2) + h⁺ → B_C–H_i(-1)", "centre": "attractive", "energy_released_eV": {"HSE06": 5.02, "DD-r²SCAN": 5.21, "HISS": 5.58, "r²SCAN": 4.42}, "barrier_on_the_curves_eV": {"HSE06": "over 2.5", "DD-r²SCAN": "over 2.5", "HISS": "not found, as the level stops moving", "r²SCAN": "over 2.5"}, "Marcus's_barrier_eV": {"HSE06": "over 2.5", "DD-r²SCAN": "over 2.5", "HISS": "over 2.5", "r²SCAN": "over 2.5"}, "emitted_light_eV": {"HSE06": 4.87, "DD-r²SCAN": 5.06, "HISS": 5.4, "r²SCAN": 4.29}, "its_width_at_0_K_eV": {"HSE06": 0.29, "DD-r²SCAN": 0.29, "HISS": 0.3, "r²SCAN": 0.27}, "absorbed_light_that_frees_the_carrier_eV": {"HSE06": 5.19, "DD-r²SCAN": 5.38, "HISS": 5.78}, "doubts_on_the_cross_section": "In HSE06 the capture releases over three times its relaxation energy, where one vibration gives far too little, and other routes usually take over. An attractive centre often captures much faster through its hydrogen-like states.", "direct_multiphonon_cross_section_at_300_K_cm²": {"HSE06": "under 1e-24", "DD-r²SCAN": "under 1e-24", "r²SCAN": "under 1e-24"}, "in_HSE06": {"coupling_eV_per_u½Å": 0.2, "coupling_taken_at": "B_C–H_i(-1)", "Sommerfeld_factor_at_300_K": 32.0}}, "agreement_between_methods": {"the_level_lies": {"in the gap's upper half": "HSE06, DD-r²SCAN and HISS", "outside the gap": "r²SCAN"}, "the_lower_barrier_on_the_curves_is": {"the electron's": "HSE06, DD-r²SCAN and r²SCAN"}, "the_electron's_capture_is": {"inverted": "HSE06, DD-r²SCAN and HISS", "not inverted": "r²SCAN"}, "the_hole's_capture_is": {"inverted": "HSE06, DD-r²SCAN, HISS and r²SCAN"}, "range_of_λ_among_the_hybrids_as_percent_of_its_mean": 17}, "atoms_in_HSE06": {"orbital_that_takes_the_carrier": "By Löwdin's projections at x = 0.5 and one k-point, which can make like atoms differ, it has 35% on C1 (mostly p) and 34% on C2 (mostly p), and 4% on the half of the atoms that is furthest from the defect.", "bonds_and_near_distances_that_change_most_Å_from_-1_to_-2": ["C1–H1 1.125 → 1.225", "C2–H1 1.142 → 1.110", "C7–C1 1.487 → 1.464", "C6–C1 1.487 → 1.464", "C1–C9 1.486 → 1.466", "C10–C8 1.521 → 1.510"], "columns": "atom | place at x = 0, in Å from the defect's middle | move to x = 1, in Å | moments at x = 0 and 1, in μB", "nearest_atoms": ["B1 | 0.68 -0.18 0.68 | 0.00 0.01 0.00 | 0.02 0.00", "H1 | -0.68 0.18 -0.68 | -0.01 0.07 -0.01 | 0.04 0.00", "C1 | -1.35 -0.42 -1.35 | -0.04 -0.04 -0.04 | 0.27 0.00", "C2 | -0.07 0.94 -0.07 | 0.00 0.01 0.00 | 0.32 0.00", "C3 | 1.58 0.71 1.58 | 0.00 0.00 0.00 | 0.02 0.00", "C4 | 1.53 -1.11 -0.29 | 0.00 0.00 0.00 | 0.00 0.00", "C5 | -0.29 -1.11 1.53 | 0.00 0.00 0.00 | 0.00 0.00", "C6 | -0.29 -1.16 -2.09 | -0.01 0.00 0.00 | 0.01 0.00", "C7 | -2.09 -1.16 -0.29 | 0.00 0.00 -0.01 | 0.01 0.00", "C8 | 0.67 1.64 -1.13 | 0.00 0.01 0.02 | 0.02 0.00", "C9 | -2.09 0.64 -2.09 | 0.00 -0.02 0.00 | 0.01 0.00", "C10 | 1.56 2.50 -0.25 | 0.00 0.00 0.00 | 0.02 0.00"]}, "curves_in_HSE06": {"columns": "x | Q in u½Å | the cell's energy in eV above its own minimum, of B_C–H_i(-1) | of B_C–H_i(-2). Brackets mark a point that the curve leaves out, as one charge's electrons are changing their state there or before it, and a dash one that wasn't obtained.", "points": ["-3.20 | -1.03 | 2.614 | 3.787", "-2.45 | -0.79 | 1.426 | 2.413", "-1.71 | -0.55 | 0.636 | 1.396", "-0.92 | -0.30 | 0.165 | 0.653", "0.00 | 0.00 | 0.000 | 0.166", "0.25 | 0.08 | 0.011 | 0.092", "0.50 | 0.16 | 0.041 | 0.040", "0.75 | 0.24 | 0.090 | 0.010", "1.00 | 0.32 | 0.155 | 0.000", "1.94 | 0.62 | 0.527 | 0.131", "3.02 | 0.98 | 1.179 | 0.585", "4.17 | 1.35 | 2.114 | 1.389", "5.39 | 1.74 | 3.400 | 2.591"]}, "host_crystal": {"primitive_cell_Å": ["0.0000 1.7799 -1.7799", "-1.7799 -1.7799 0.0000", "0.0000 1.7799 1.7799"], "supercell_matrix": [[-3, 0, 3], [-3, 0, -3], [-3, -6, -3]], "nearest_image_Å": 10.7, "means_over_directions_in_r²SCAN": {"optical_permittivity": 5.78, "static_permittivity": 5.78}, "masses_of_one_band_and_valley_in_HSE06": {"electron": {"density_of_states": 0.48, "harmonic_mean": 0.37}, "hole": {"density_of_states": 0.61, "harmonic_mean": 0.33}}}, "notes_on_the_results": {"notes_with_values_in_HSE06_unless_they_name_another_method": ["In the search for starts this pair at -1 and -2 lay above its separated parts at every Fermi level, so there it isn't bound, and would last only while they can't move.", "In HISS the level stops moving along the line before it reaches the valence band. An excited state, which an extended curve may follow, or other motions could still take it there, so this doesn't show that holes are captured slowly.", "In r²SCAN the level lies outside the gap, so one of the two charges would give up its carrier to a band."]}, "run_times": ["HSE06 relaxation and search for lower electronic states in our DFT code, 3 runs (217 atoms): 28 to 35 s each on one H100.", "HSE06 in our DFT code: both charges' relaxations, the points of both curves, and the searches for lower electronic states (217 atoms): 219 s on one H100.", "HSE06 relaxation of the perfect supercell, and band edges in the primitive cell, in our DFT code (216 atoms): 11 s on one H200.", "HSE06 electron–phonon couplings with the band edges in our DFT code (217 atoms): 152 s on one H100.", "DD-r²SCAN in our DFT code: both charges' relaxations, the points of both curves, and the searches for lower electronic states (217 atoms): 298 s on one H100.", "DD-r²SCAN relaxation of the perfect supercell, and band edges in the primitive cell, in our DFT code (216 atoms): 16 s on one H200.", "HISS in our DFT code: both charges' relaxations, the points of both curves, and the searches for lower electronic states (217 atoms): 254 s on one H100.", "HISS relaxation of the perfect supercell, and band edges in the primitive cell, in our DFT code (216 atoms): 32 s on one H200.", "r²SCAN in our DFT code: both charges' relaxations, the points of both curves, and the searches for lower electronic states (217 atoms): 1,296 s on 32 vCPUs (AMD EPYC 9755).", "r²SCAN relaxation of the perfect supercell, and band edges in the primitive cell, in our DFT code (216 atoms): 22 s on 32 vCPUs (AMD EPYC)."]}